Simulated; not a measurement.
{"formula": "FeTiMoO6", "space_group": "P4_2nm", "property": "electric field gradients and quadrupole couplings", "method": {"name": "r²SCAN+U (U = 2.5 eV on Fe, 1.4 eV on Ti and 2.7 eV on Mo)", "program": "dft", "known_error": "In our tests on 74 crystals, none a known magnet or with a U, 83 quadrupole couplings lay typically 10% from the measured ones, but small ones can be far off, and in four salts with nearly degenerate d orbitals Fe's Mössbauer splittings were mostly 1.6 to 3 times too large."}, "notes": ["The gradients are for atoms at rest. Vzz is the tensor's principal value of largest size. A coupling is the size of eQVzz/h, for the isotope's tabulated quadrupole moment Q (Stone, IAEA, INDC(NDS)-0833, 2021). A site's number counts its element's sites in the structure's order.", "The gradients are those of the magnetic state, whose order, uneven filling of the orbitals or slight distortion can give a site a gradient or an asymmetry that the structure's symmetry forbids. Where it makes a site's atoms differ, the largest is given. An NQR line leaves out the hyperfine field of that order, which would split it.", "The remaining notes are on the crystal's structure and ground state.", "In our tests on oxides, the gap in r²SCAN with a U missed measured ones by 0.5 eV on average, and was about as often too wide as too narrow.", "r²SCAN+U can choose the wrong magnetic order, or give one to a crystal that really has none."], "caution": "Some of these results are doubtful; see the notes after them.", "structure": {"cell": {"a": 4.687, "c": 8.9}, "sites": [["Fe", "2a", 0, 0, 0], ["Ti", "2a", 0, 0, 0.3346], ["Mo", "2a", 0, 0, 0.6735], ["O", "4c", 0.1877, 0.1877, 0.5037], ["O", "4c", 0.2077, 0.2077, 0.8184], ["O", "4c", 0.211, 0.211, 0.1786]], "relaxed_in": "r²SCAN+U (U = 2.5 eV on Fe, 1.4 eV on Ti and 2.7 eV on Mo)", "starting_structure": "a calculated one from the Alexandria database"}, "values": {"sites": {"Fe": {"Vzz_1e21_V_per_m2": 15.0, "asymmetry": 0.5}, "Ti": {"Vzz_1e21_V_per_m2": -0.79, "asymmetry": 0.81, "Vzz_axis": "at right angles to c (towards a neighbouring O)", "isotope": "49Ti", "quadrupole_coupling_size_MHz": 4.73, "highest_NQR_line_MHz": 0.943}, "Mo": {"Vzz_1e21_V_per_m2": 2.06, "asymmetry": 0.71, "isotope": "95Mo", "quadrupole_coupling_size_MHz": 1.1, "highest_NQR_line_MHz": 0.304}, "O1": {"Vzz_1e21_V_per_m2": 3.19, "asymmetry": 0.54, "isotope": "17O", "quadrupole_coupling_size_MHz": 1.97, "highest_NQR_line_MHz": 0.563}, "O2": {"Vzz_1e21_V_per_m2": -3.7, "asymmetry": 0.42, "isotope": "17O", "quadrupole_coupling_size_MHz": 2.29, "highest_NQR_line_MHz": 0.664}, "O3": {"Vzz_1e21_V_per_m2": -3.18, "asymmetry": 0.81, "isotope": "17O", "quadrupole_coupling_size_MHz": 1.97, "highest_NQR_line_MHz": 0.536}}}, "ground_state": {"method": "r²SCAN+U", "program": "dft", "energy_above_hull_meV_per_atom": 63, "magnetic_order": "antiferromagnetic"}, "notes_on_the_results": {"notes": ["Where the asymmetry is near 1, Vzz's sign and axis say little.", "The remaining notes are on the crystal's structure and ground state.", "The electrons with a U may settle in several states, and this is the lowest that a search found in this cell."]}, "run_times": {"this_property": ["r²SCAN+U single point with electric field gradients (36 atoms, 96 k-points, spin-polarised): 94 s on 16 vCPUs (Intel Xeon)."]}}